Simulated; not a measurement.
{"material": "amorphous SiO₂/largely crystalline HfO₂ with an oxide layer of 75% Y and 25% P", "family": "dipole layers between amorphous silica and largely crystalline hafnia", "design": {"dopant": "P", "codopant": "Y", "share": 75}, "added_cations_1e14_per_cm2": {"P": 1.81, "Y": 5.44}, "method": "Learned potentials made this structure. NEP89 quenched the two films, and PET-MAD relaxed them, and then, with every mass set to 25 u, melted the middle of the stack at 5000 K, held it at 3200 K for 4.5 ps, cooled it to 1400 K in 9 ps and then to 100 K, and relaxed it. r²SCAN at 500 eV (PAW, Γ point, dipole correction) then relaxed it for up to 12 steps, towards 0.12 eV/Å. Atoms tagged 0 stayed where the potentials put them, and those tagged 2 moved as one body. The undoped stacks' and crystalline oxides' values were calculated beforehand in the DFT code, with the same PAW files. A threshold shift is the vacuum step of a blank, which is the same stack with a layer of HfO₂, less this stack's. In trials with P alone, no chain of bonds joined the silica to the hafnia in 3 of 16 cells. The shift of such a cell is that of two separate faces with the oxide between them, and not of a bonded gate stack.", "check_against_measurements": "This method missed its check: for six elements, differences between mean shifts were 0.32 V off, where 0.25 was allowed and predicting no change gives 0.44. That supports a large change's direction, and not its size. The other quantities are unchecked. No measured shift was compared for P. Measured with Y alone, in other stacks: −0.14 V for 0.1 nm of its oxide, and −0.22 V for 0.7 nm (Zheng et al., IEEE Transactions on Electron Devices, 2022).", "limits": "There is no silicon channel, gate metal or fixed charge, and the layer was put at the interface by hand. The potentials have no explicit long-range electrostatics. PET-MAD's energies favour large dipoles more than r²SCAN's do, so it probably exaggerates differences between layers. The slab's free faces can set its gap. The melt's height is fixed by an assumed volume for each oxide, which the added thickness mostly repeats.", "note": "This is one small glass. Its step scatters from glass to glass by 0.6 to 1.2 V, depending on the layer, so only the mean of many is a prediction. A state's shares are as the DFT code divides it among the atoms, and another division would give other shares.", "zero_of_the_shifts": "The blank only adds HfO₂ to HfO₂, which should shift nothing, yet its vacuum step lies 0.26 ± 0.05 V from that of the stack with no layer, for an unknown cause. So the zero of these shifts is unsure by about that much, and those from the blank were mostly more negative than the measured ones.", "threshold_shift_of_all_cells_V": {"mean": -0.339, "standard_error": 0.076, "cells": 128, "mean_from_the_stack_with_no_layer": -0.074}, "r2SCAN": {"vacuum_step_hafnia_less_silica_eV": -1.486, "slab_gap_eV": 4.114, "highest_filled_state_shares": {"Si": 0.01, "O": 0.92, "Hf": 0.06, "Y": 0.02, "P": 0.0}, "lowest_empty_state_shares": {"Si": 0.0, "O": 0.41, "Hf": 0.59, "Y": 0.0, "P": 0.0}, "threshold_shift_V": -0.535, "largest_force_left_eV_per_angstrom": 0.103, "dopants": {"P": {"effective_coordination_number": 3.96, "oxygen_bond_angstrom": 1.535, "share_of_its_oxygens_on_Si": 0.12, "share_of_its_oxygens_on_Hf": 0.38}, "Y": {"effective_coordination_number": 5.53, "oxygen_bond_angstrom": 2.257, "share_of_its_oxygens_on_Si": 0.08, "share_of_its_oxygens_on_Hf": 0.76}}, "Si_O_Si_bridges": 46, "oxygens_on_one_Si": 4, "O_O_bonds": 0}, "structure_from_the_learned_potentials": {"cell_angstrom": [10.5, 10.5, 30.0], "elements": "Si O O Si O O Si O O O O O O O O O O O Si Si O Si O O O O Si Si O O Si O O Si Si O Si O Si Si O O O O Si Si O O O O O O O Si Si O O O Si Si Si O O Si O O O Si O O O Si O Hf Hf O Hf O O O Hf O O Hf O O O O O O Hf Hf Hf O O O O Hf O Hf Hf O O Hf Hf O O Hf O Hf Hf O Hf O Hf O Hf O O O O O Hf O O Hf O O O Hf O O O O O O O O O O O Hf O Hf O Y Y Y O O O Y O O Y O O O P Y O O O O P O", "tags": "1101100101110010011011110110010001000101000001111001001000110110100010101112221221122122211212112222111212211222211211112211221211212112212211121111111111111111111111", "positions_angstrom": [[4.394, 9.84, 11.754], [3.582, 6.745, 9.952], [6.627, 9.704, 5.637], [9.851, 1.954, 12.264], [7.694, 6.447, 12.398], [6.718, 4.893, 7.831], [4.509, 2.993, 8.544], [5.896, 2.902, 9.369], [7.6, 8.615, 7.929], [0.733, 1.138, 12.591], [5.199, 5.9, 11.839], [7.632, 9.53, 10.466], [5.556, 5.339, 5.494], [1.045, 4.351, 6.154], [4.388, 9.897, 10.11], [8.348, 3.036, 8.494], [1.243, 9.675, 5.768], [7.333, 4.749, 10.445], [1.059, 6.233, 11.432], [0.204, 8.68, 6.544], [4.012, 8.288, 12.065], [8.855, 9.854, 11.481], [2.686, 2.729, 13.261], [1.08, 7.504, 10.406], [4.457, 6.346, 7.613], [8.692, 0.829, 12.097], [3.848, 6.79, 11.541], [7.862, 9.688, 6.714], [9.864, 2.401, 6.457], [0.937, 4.881, 10.548], [4.021, 10.445, 8.654], [7.293, 3.114, 6.046], [2.915, 6.08, 5.52], [0.875, 3.318, 10.117], [3.371, 5.82, 8.676], [4.822, 3.277, 6.964], [7.117, 3.914, 9.074], [10.215, 9.745, 10.573], [1.555, 5.878, 6.41], [6.695, 6.049, 11.19], [3.652, 4.265, 9.093], [3.831, 10.454, 5.533], [1.917, 5.953, 7.991], [3.85, 1.557, 8.743], [6.113, 4.17, 6.492], [2.209, 1.611, 12.146], [6.559, 7.201, 10.042], [10.357, 6.459, 12.504], [5.637, 10.278, 12.637], [1.891, 1.73, 6.386], [5.171, 9.845, 7.672], [2.096, 2.449, 10.766], [8.015, 0.734, 7.202], [0.844, 2.901, 6.891], [8.986, 7.157, 13.058], [9.223, 9.119, 6.036], [2.683, 10.059, 7.818], [0.941, 3.118, 8.504], [10.495, 8.425, 9.656], [7.66, 8.234, 9.481], [2.395, 0.167, 6.331], [3.538, 1.677, 15.426], [8.981, 8.762, 12.697], [8.362, 2.306, 7.023], [3.145, 0.335, 12.14], [4.749, 7.971, 5.614], [0.517, 7.113, 6.153], [4.431, 6.442, 5.999], [9.126, 7.529, 9.678], [0.293, 8.938, 8.151], [10.032, 2.752, 10.86], [5.069, 9.499, 6.073], [6.207, 5.77, 19.648], [5.53, 0.226, 19.011], [9.658, 2.179, 15.442], [3.714, 9.061, 22.687], [4.832, 7.312, 22.976], [6.196, 0.31, 24.448], [4.343, 4.548, 17.778], [3.713, 5.566, 22.687], [4.829, 0.311, 22.973], [8.689, 3.733, 16.616], [1.621, 5.073, 17.832], [7.495, 9.055, 24.076], [3.714, 2.063, 22.685], [8.856, 7.348, 20.77], [8.964, 5.558, 22.688], [6.241, 2.055, 22.49], [8.639, 0.305, 24.498], [9.525, 1.926, 18.821], [1.492, 7.016, 17.844], [2.246, 9.06, 24.08], [5.425, 3.876, 19.3], [3.39, 3.813, 24.5], [9.629, 3.891, 20.821], [7.129, 3.52, 20.387], [8.639, 3.804, 24.497], [4.829, 3.814, 22.973], [8.644, 7.307, 24.504], [7.492, 2.055, 24.074], [3.41, 9.451, 16.8], [8.756, 5.363, 18.73], [4.32, 1.99, 18.933], [2.244, 2.062, 24.076], [5.308, 7.419, 18.884], [0.948, 3.812, 24.449], [8.966, 9.055, 22.687], [2.958, 8.945, 20.627], [6.526, 4.464, 15.838], [10.083, 7.307, 22.979], [10.079, 3.807, 22.974], [0.995, 9.05, 22.496], [7.494, 5.556, 24.076], [9.717, 0.311, 20.887], [0.573, 0.551, 18.905], [3.396, 7.314, 24.506], [3.08, 1.95, 20.579], [6.69, 8.82, 19.198], [1.647, 2.549, 19.273], [4.415, 0.307, 20.887], [6.242, 9.053, 22.492], [6.202, 7.307, 24.45], [8.506, 2.064, 20.54], [1.698, 8.371, 16.279], [6.198, 3.81, 24.448], [2.244, 5.562, 24.079], [1.67, 7.866, 19.608], [0.991, 2.055, 22.492], [7.271, 0.585, 19.986], [8.084, 5.445, 20.556], [6.242, 5.557, 22.491], [4.194, 9.306, 15.069], [0.992, 5.556, 22.494], [4.218, 3.679, 20.869], [1.906, 0.207, 20.381], [3.39, 0.313, 24.498], [8.963, 2.054, 22.684], [3.668, 7.302, 17.448], [0.952, 7.306, 24.455], [0.948, 0.312, 24.449], [2.005, 0.348, 17.506], [8.516, 9.233, 20.114], [4.053, 9.267, 18.898], [10.08, 0.306, 22.974], [10.077, 7.137, 17.195], [2.743, 2.885, 17.244], [8.231, 6.091, 16.695], [10.403, 3.916, 18.509], [8.954, 7.13, 14.682], [4.422, 7.513, 20.785], [9.684, 0.284, 15.548], [4.665, 5.795, 16.096], [9.594, 2.844, 13.576], [6.596, 2.84, 17.801], [10.189, 8.768, 15.754], [2.492, 6.178, 12.223], [3.506, 4.12, 15.13], [5.151, 2.566, 13.823], [7.183, 3.226, 16.458], [5.536, 0.446, 14.705], [0.657, 2.79, 16.547], [7.393, 1.994, 15.564], [6.288, 6.905, 17.094], [5.296, 0.079, 17.067], [3.776, 2.806, 14.376], [9.744, 9.535, 18.594]]}, "structure_after_r2SCAN": {"cell_angstrom": [10.5, 10.5, 30.0], "elements": "Si O O Si O O Si O O O O O O O O O O O Si Si O Si O O O O Si Si O O Si O O Si Si O Si O Si Si O O O O Si Si O O O O O O O Si Si O O O Si Si Si O O Si O O O Si O O O Si O Hf Hf O Hf O O O Hf O O Hf O O O O O O Hf Hf Hf O O O O Hf O Hf Hf O O Hf Hf O O Hf O Hf Hf O Hf O Hf O Hf O O O O O Hf O O Hf O O O Hf O O O O O O O O O O O Hf O Hf O Y Y Y O O O Y O O Y O O O P Y O O O O P O", "tags": "1101100101110010011011110110010001000101000001111001001000110110100010101112221221122122211212112222111212211222211211112211221211212112212211121111111111111111111111", "positions_angstrom": [[4.371, 9.83, 11.731], [3.559, 6.761, 9.942], [6.627, 9.704, 5.637], [9.812, 1.951, 12.155], [7.648, 6.471, 12.41], [6.718, 4.893, 7.831], [4.509, 2.993, 8.544], [5.894, 2.906, 9.366], [7.6, 8.615, 7.929], [0.667, 1.092, 12.485], [5.169, 5.894, 11.823], [7.566, 9.536, 10.421], [5.556, 5.339, 5.494], [1.045, 4.351, 6.154], [4.336, 9.854, 10.095], [8.348, 3.036, 8.494], [1.243, 9.675, 5.768], [7.327, 4.749, 10.449], [1.024, 6.244, 11.419], [0.204, 8.68, 6.544], [4.002, 8.279, 12.076], [8.794, 9.886, 11.412], [2.52, 2.699, 13.256], [1.049, 7.534, 10.419], [4.457, 6.346, 7.613], [8.623, 0.861, 12.024], [3.821, 6.792, 11.526], [7.862, 9.688, 6.714], [9.864, 2.401, 6.457], [0.919, 4.893, 10.532], [4.021, 10.445, 8.654], [7.293, 3.114, 6.046], [2.915, 6.08, 5.52], [0.868, 3.331, 10.097], [3.371, 5.82, 8.676], [4.822, 3.277, 6.964], [7.117, 3.914, 9.074], [10.154, 9.791, 10.504], [1.555, 5.878, 6.41], [6.674, 6.044, 11.188], [3.652, 4.265, 9.093], [3.831, 10.454, 5.533], [1.917, 5.953, 7.991], [3.85, 1.557, 8.743], [6.113, 4.17, 6.492], [2.152, 1.585, 12.103], [6.54, 7.178, 10.024], [10.305, 6.447, 12.476], [5.664, 10.277, 12.526], [1.891, 1.73, 6.386], [5.171, 9.845, 7.672], [2.082, 2.456, 10.744], [8.015, 0.734, 7.202], [0.844, 2.901, 6.891], [8.963, 7.207, 13.016], [9.223, 9.119, 6.036], [2.683, 10.059, 7.818], [0.941, 3.118, 8.504], [10.465, 8.442, 9.651], [7.632, 8.224, 9.472], [2.395, 0.167, 6.331], [3.688, 1.9, 15.34], [8.952, 8.778, 12.595], [8.362, 2.306, 7.023], [3.142, 0.35, 12.125], [4.749, 7.971, 5.614], [0.517, 7.113, 6.153], [4.431, 6.442, 5.999], [9.102, 7.535, 9.687], [0.293, 8.938, 8.151], [10.005, 2.744, 10.762], [5.069, 9.499, 6.073], [6.185, 5.812, 19.409], [5.538, 0.259, 18.729], [9.668, 2.237, 15.263], [3.734, 9.083, 22.406], [4.851, 7.335, 22.695], [6.216, 0.332, 24.167], [4.391, 4.63, 17.506], [3.732, 5.588, 22.406], [4.849, 0.334, 22.692], [8.662, 3.763, 16.386], [1.714, 5.041, 17.669], [7.515, 9.077, 23.795], [3.734, 2.086, 22.404], [8.839, 7.391, 20.484], [8.984, 5.581, 22.406], [6.26, 2.078, 22.208], [8.659, 0.328, 24.217], [9.512, 1.991, 18.553], [1.57, 6.981, 17.628], [2.266, 9.082, 23.799], [5.433, 3.924, 19.033], [3.41, 3.835, 24.218], [9.629, 3.913, 20.565], [7.114, 3.541, 20.137], [8.659, 3.826, 24.216], [4.848, 3.836, 22.692], [8.664, 7.329, 24.223], [7.511, 2.077, 23.793], [3.342, 9.508, 16.551], [8.674, 5.336, 18.505], [4.311, 2.026, 18.662], [2.263, 2.084, 23.794], [5.314, 7.457, 18.608], [0.967, 3.834, 24.168], [8.985, 9.077, 22.406], [2.973, 8.973, 20.364], [6.516, 4.492, 15.571], [10.103, 7.329, 22.698], [10.099, 3.829, 22.693], [1.014, 9.072, 22.215], [7.514, 5.578, 23.795], [9.739, 0.327, 20.578], [0.583, 0.645, 18.666], [3.415, 7.336, 24.225], [3.101, 1.973, 20.318], [6.704, 8.85, 18.916], [1.623, 2.567, 19.054], [4.443, 0.342, 20.617], [6.262, 9.075, 22.211], [6.222, 7.329, 24.169], [8.499, 2.1, 20.271], [1.632, 8.408, 16.134], [6.217, 3.832, 24.167], [2.263, 5.584, 23.798], [1.694, 7.873, 19.372], [1.01, 2.078, 22.21], [7.292, 0.605, 19.696], [8.05, 5.476, 20.323], [6.261, 5.579, 22.21], [4.027, 9.529, 14.798], [1.012, 5.578, 22.213], [4.219, 3.708, 20.596], [1.932, 0.229, 20.107], [3.409, 0.335, 24.217], [8.983, 2.076, 22.403], [3.698, 7.344, 17.158], [0.972, 7.328, 24.174], [0.968, 0.334, 24.168], [1.977, 0.406, 17.255], [8.525, 9.266, 19.794], [4.057, 9.304, 18.637], [10.099, 0.328, 22.693], [10.138, 6.982, 17.108], [2.742, 3.02, 17.061], [8.239, 6.069, 16.474], [10.406, 3.992, 18.291], [8.936, 7.24, 14.638], [4.44, 7.548, 20.516], [9.695, 0.358, 15.37], [4.714, 5.874, 15.805], [9.595, 2.918, 13.418], [6.579, 2.871, 17.541], [10.075, 8.872, 15.917], [2.459, 6.191, 12.206], [3.503, 4.302, 14.822], [5.048, 2.66, 13.474], [7.164, 3.258, 16.199], [5.499, 0.58, 14.516], [0.66, 2.869, 16.355], [7.363, 2.037, 15.305], [6.326, 6.953, 16.847], [5.332, 0.066, 16.804], [3.754, 2.936, 14.176], [9.728, 9.582, 18.223]]}, "run_times": ["melt and quench of 2 cells with the learned potential PET-MAD, 64 runs (166 atoms): 2,109 to 5,119 s each on 4 vCPUs (AMD EPYC, Intel Xeon).", "r²SCAN relaxation, 128 runs (166 atoms): 110 to 1,414 s each on 16 vCPUs (AMD EPYC, Intel Xeon).", "HSE06 single point, 4 runs (166 atoms): 738 to 1,141 s each on 16 vCPUs (Intel Xeon)."]}